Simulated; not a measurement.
{"formula": "Cs4NaNp3O12", "space_group": "I4/mmm", "property": "Bader charges", "method": {"name": "r²SCAN+U (U = 1 eV on Np), with Bader's analysis of the density", "program": "our DFT code", "known_error": "In our tests on over 100 crystals, our DFT code's and VASP's mean charges of an element differed by 0.01 e in the median, and by about 0.3 e at most, in perchlorates, where our DFT code's match a calculation with all the electrons."}, "notes": ["Sites are numbered by element in the order of the structure's list, and are given only where an element's atoms differ by 0.05 e or more.", "A Bader charge is not an oxidation state: in a salt it's usually smaller, and in an alloy it also counts how the atoms share the space.", "Our own script averages the atoms' charges, and gives any maximum of the density on a bond between two like atoms of a non-metal or metalloid to those atoms.", "The values leave out spin–orbit coupling.", "The remaining notes are on the crystal's structure and ground state.", "The ground state's moments on neptunium are the spins alone, without the orbital moments that spin–orbit coupling brings. The real moments on neptunium, and their order, may be quite different, or they may vanish.", "With spin–orbit coupling a gap in r²SCAN+U is usually too narrow, so it needn't be nearer the real one than the gap without.", "r²SCAN+U can choose the wrong magnetic order, or give one to a crystal that really has none.", "With a U, an order of the f orbitals can distort a crystal far more than it really does."], "values": {"mean_charges_e": {"Cs": 0.85, "Na": 0.91, "Np": 2.85, "O": -1.07}, "charges_of_unlike_sites_e": {"Np1": 2.93, "Np2": 2.82, "O1": -1.16, "O2": -0.98, "O3": -1.02, "O4": -1.13}, "mean_basin_volumes_Å3": {"Cs": 29.4, "Na": 9.6, "Np": 14.0, "O": 14.8}}, "structure": {"cell": {"a": 8.862, "c": 8.817}, "sites": [["Cs", "8f", 0.25, 0.25, 0.25], ["Na", "2a", 0, 0, 0], ["Np", "2b", 0, 0, 0.5], ["Np", "4c", 0, 0.5, 0], ["O", "4d", 0, 0.5, 0.25], ["O", "4e", 0, 0, 0.2889], ["O", "8i", 0.291, 0, 0], ["O", "8j", 0.2592, 0.5, 0]], "relaxed_in": "r²SCAN+U (U = 1 eV on Np)", "starting_structure": "a calculated one from the Alexandria database"}, "ground_state": {"method": "r²SCAN+U", "program": "our DFT code", "energy_above_hull_meV_per_atom": 15, "magnetic_order": "antiferromagnetic"}, "notes_on_the_results": {"notes": ["The remaining notes are on the crystal's structure and ground state.", "The crystal's relaxation began in space group Im-3m with 20 atoms in the primitive cell, and didn't keep that symmetry."]}, "run_times": {"this_property": ["Our DFT code, r²SCAN+U single point with Bader charges (20 atoms, 5×5×5 k-mesh, spin-polarised): 58 s on 16 vCPUs (Intel Xeon)."]}}